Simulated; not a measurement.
{"formula": "Mg48Si34O85(OH)62", "space_group": "Pm", "property": "a calculation that gave no result", "of": "relaxed structure and ground state", "method": {"name": "SCAN", "program": "VASP 6.6.1", "in_general": "The crystal is relaxed with density functional theory in VASP, a plane-wave PAW code, using SCAN, a meta-GGA functional, with spin. DFT starts from a learned potential's guess (PET-MAD or PET-OMat) where that lies near the starting structure, and from the starting structure too where the guess goes far. A few collinear magnetic orders are tried wherever a moment survives, and the relaxation keeps the starting symmetry unless such an order lowers it. All this is at 0 K, for perfectly ordered crystals, without zero-point energy, spin–orbit coupling, a Hubbard U or long-range dispersion forces. VASP gives the energies, forces and stresses, and our own optimiser moves the atoms and the cell, with the stress corrected for the finite cutoff."}, "notes": ["Its times may leave out other runs that it had begun."], "structure": {"relaxed_in": null, "starting_structure": "a measured one from the Crystallography Open Database", "before_relaxation": {"space_group": "Pm", "cell": {"a": 7.263, "b": 9.251, "c": 43.505, "beta": 91.32}, "sites": [["Mg", "1a", 0, 0, 0], ["Mg", "1a", 0.0065, 0, 0.2498], ["Mg", "1a", 0.0219, 0, 0.1245], ["Mg", "1a", 0.8448, 0, 0.6256], ["Mg", "1a", 0.8573, 0, 0.5014], ["Mg", "1a", 0.8692, 0, 0.7502], ["Mg", "1a", 0.9219, 0, 0.3759], ["Mg", "1a", 0.9344, 0, 0.8756], ["Mg", "1b", 0.0139, 0.5, 0.0623], ["Mg", "1b", 0.0186, 0.5, 0.1872], ["Mg", "1b", 0.8453, 0.5, 0.5637], ["Mg", "1b", 0.8519, 0.5, 0.6878], ["Mg", "1b", 0.8815, 0.5, 0.4389], ["Mg", "1b", 0.8974, 0.5, 0.813], ["Mg", "1b", 0.9692, 0.5, 0.3127], ["Mg", "1b", 0.9721, 0.5, 0.9379], ["Mg", "2c", 0.0014, 0.3338, 0.2498], ["Mg", "2c", 0.0011, 0.3336, 0.9999], ["Mg", "2c", 0.014, 0.1661, 0.0622], ["Mg", "2c", 0.0161, 0.1661, 0.1872], ["Mg", "2c", 0.0194, 0.3332, 0.1244], ["Mg", "2c", 0.8447, 0.3335, 0.6253], ["Mg", "2c", 0.8459, 0.1667, 0.5635], ["Mg", "2c", 0.8517, 0.1667, 0.6877], ["Mg", "2c", 0.8559, 0.3336, 0.5012], ["Mg", "2c", 0.8681, 0.3334, 0.75], ["Mg", "2c", 0.8794, 0.1657, 0.4388], ["Mg", "2c", 0.8963, 0.166, 0.8128], ["Mg", "2c", 0.921, 0.3336, 0.376], ["Mg", "2c", 0.9345, 0.3334, 0.8757], ["Mg", "2c", 0.9686, 0.1669, 0.3129], ["Mg", "2c", 0.9715, 0.1661, 0.9382], ["H", "1a", 0.1405, 0, 0.5445], ["H", "1a", 0.1405, 0, 0.6676], ["H", "1a", 0.1755, 0, 0.4204], ["H", "1a", 0.1815, 0, 0.7905], ["H", "1a", 0.2265, 0, 0.9153], ["H", "1a", 0.2555, 0, 0.2949], ["H", "1a", 0.2765, 0, 0.0413], ["H", "1a", 0.2845, 0, 0.1673], ["H", "1a", 0.5725, 0, 0.5842], ["H", "1a", 0.5845, 0, 0.7096], ["H", "1a", 0.5985, 0, 0.4579], ["H", "1a", 0.6355, 0, 0.8355], ["H", "1a", 0.6605, 0, 0.3304], ["H", "1a", 0.6875, 0, 0.9601], ["H", "1a", 0.7175, 0, 0.206], ["H", "1a", 0.7265, 0, 0.0832], ["H", "1b", 0.1325, 0.5, 0.6066], ["H", "1b", 0.1525, 0.5, 0.4822], ["H", "1b", 0.1535, 0.5, 0.729], ["H", "1b", 0.2105, 0.5, 0.8528], ["H", "1b", 0.2135, 0.5, 0.3575], ["H", "1b", 0.2605, 0.5, 0.9781], ["H", "1b", 0.2765, 0.5, 0.2302], ["H", "1b", 0.2845, 0.5, 0.1045], ["H", "1b", 0.5745, 0.5, 0.6464], ["H", "1b", 0.5785, 0.5, 0.521], ["H", "1b", 0.6095, 0.5, 0.7728], ["H", "1b", 0.6285, 0.5, 0.3937], ["H", "1b", 0.6535, 0.5, 0.8976], ["H", "1b", 0.6925, 0.5, 0.2674], ["H", "1b", 0.7105, 0.5, 0.0217], ["H", "1b", 0.7255, 0.5, 0.145], ["H", "2c", 0.2295, 0.3324, 0.9156], ["H", "2c", 0.2495, 0.3331, 0.295], ["H", "2c", 0.2625, 0.1679, 0.9787], ["H", "2c", 0.2785, 0.333, 0.0418], ["H", "2c", 0.2795, 0.1669, 0.2303], ["H", "2c", 0.2815, 0.333, 0.1671], ["H", "2c", 0.2845, 0.1688, 0.1042], ["H", "2c", 0.5745, 0.1671, 0.5208], ["H", "2c", 0.5755, 0.3332, 0.5842], ["H", "2c", 0.5765, 0.1661, 0.6468], ["H", "2c", 0.5835, 0.3339, 0.7097], ["H", "2c", 0.5995, 0.332, 0.4584], ["H", "2c", 0.6035, 0.1664, 0.7729], ["H", "2c", 0.6245, 0.167, 0.3941], ["H", "2c", 0.6355, 0.3321, 0.8356], ["Si", "2c", 0.2237, 0.1664, 0.6068], ["Si", "2c", 0.2259, 0.3341, 0.5465], ["Si", "2c", 0.2276, 0.334, 0.6672], ["Si", "2c", 0.2363, 0.1654, 0.487], ["Si", "2c", 0.2411, 0.1661, 0.7277], ["Si", "2c", 0.2642, 0.3342, 0.4275], ["Si", "2c", 0.2656, 0.3336, 0.7876], ["Si", "2c", 0.3015, 0.1654, 0.8468], ["Si", "2c", 0.3011, 0.1663, 0.3674], ["Si", "2c", 0.5653, 0.1646, 0.9033], ["Si", "2c", 0.5739, 0.3353, 0.3224], ["Si", "2c", 0.605, 0.3339, 0.9627], ["Si", "2c", 0.6117, 0.1656, 0.2631], ["Si", "2c", 0.624, 0.1663, 0.0222], ["Si", "2c", 0.6313, 0.3332, 0.2032], ["Si", "2c", 0.6352, 0.3326, 0.0825], ["Si", "2c", 0.6374, 0.1655, 0.1428], ["O", "1a", 0.0028, 0, 0.5445], ["O", "1a", 0.0045, 0, 0.6676], ["O", "1a", 0.0376, 0, 0.4204], ["O", "1a", 0.0417, 0, 0.7905], ["O", "1a", 0.0889, 0, 0.9153], ["O", "1a", 0.116, 0, 0.2949], ["O", "1a", 0.1405, 0, 0.0413], ["O", "1a", 0.1491, 0, 0.1673], ["O", "1a", 0.3033, 0, 0.6045], ["O", "1a", 0.3166, 0, 0.4851], ["O", "1a", 0.3227, 0, 0.7249], ["O", "1a", 0.3697, 0, 0.8394], ["O", "1a", 0.3748, 0, 0.3688], ["O", "1a", 0.4905, 0, 0.9124], ["O", "1a", 0.5205, 0, 0.2613], ["O", "1a", 0.5505, 0, 0.1436], ["O", "1a", 0.5535, 0, 0.0225], ["O", "1a", 0.7071, 0, 0.5842], ["O", "1a", 0.7215, 0, 0.7096], ["O", "1a", 0.7366, 0, 0.4579], ["O", "1a", 0.7726, 0, 0.8355], ["O", "1a", 0.7987, 0, 0.3304], ["O", "1a", 0.8263, 0, 0.9601], ["O", "1a", 0.856, 0, 0.206], ["O", "1a", 0.8641, 0, 0.0832], ["O", "1b", 0.0136, 0.5, 0.4822], ["O", "1b", 0.0164, 0.5, 0.729], ["O", "1b", 0.0731, 0.5, 0.8528], ["O", "1b", 0.0749, 0.5, 0.3575], ["O", "1b", 0.1242, 0.5, 0.9781], ["O", "1b", 0.1383, 0.5, 0.2302], ["O", "1b", 0.1491, 0.5, 0.1045], ["O", "1b", 0.3058, 0.5, 0.5451], ["O", "1b", 0.3102, 0.5, 0.6655], ["O", "1b", 0.3417, 0.5, 0.7827], ["O", "1b", 0.3438, 0.5, 0.4268], ["O", "1b", 0.4635, 0.5, 0.3174], ["O", "1b", 0.5265, 0.5, 0.9648], ["O", "1b", 0.5485, 0.5, 0.2056], ["O", "1b", 0.5545, 0.5, 0.0827], ["O", "1b", 0.711, 0.5, 0.6464], ["O", "1b", 0.716, 0.5, 0.521], ["O", "1b", 0.7479, 0.5, 0.7728], ["O", "1b", 0.7666, 0.5, 0.3937], ["O", "1b", 0.7926, 0.5, 0.8976], ["O", "1b", 0.8311, 0.5, 0.2674], ["O", "1b", 0.8494, 0.5, 0.0217], ["O", "1b", 0.863, 0.5, 0.145], ["O", "1b", 0.9961, 0.5, 0.6066], ["O", "2c", 0.003, 0.166, 0.6064], ["O", "2c", 0.0105, 0.3344, 0.5449], ["O", "2c", 0.014, 0.3332, 0.6681], ["O", "2c", 0.0183, 0.1665, 0.4834], ["O", "2c", 0.0206, 0.1664, 0.7293], ["O", "2c", 0.0428, 0.3328, 0.4215], ["O", "2c", 0.0468, 0.3329, 0.791], ["O", "2c", 0.0773, 0.1677, 0.3579], ["O", "2c", 0.0812, 0.168, 0.8536], ["O", "2c", 0.0902, 0.3324, 0.9156], ["O", "2c", 0.1121, 0.3331, 0.295], ["O", "2c", 0.1232, 0.1679, 0.9787], ["O", "2c", 0.1378, 0.1669, 0.2303], ["O", "2c", 0.1419, 0.333, 0.0418], ["O", "2c", 0.1466, 0.333, 0.1671], ["O", "2c", 0.1499, 0.1688, 0.1042], ["O", "2c", 0.307, 0.2624, 0.5773], ["O", "2c", 0.3106, 0.2381, 0.638], ["O", "2c", 0.3122, 0.2409, 0.5179], ["O", "2c", 0.3208, 0.2614, 0.6985], ["O", "2c", 0.3246, 0.2598, 0.4596], ["O", "2c", 0.3348, 0.233, 0.7588], ["O", "2c", 0.3638, 0.2664, 0.8179], ["O", "2c", 0.3855, 0.2453, 0.4027], ["O", "2c", 0.4425, 0.2237, 0.8748], ["O", "2c", 0.4725, 0.2343, 0.3458], ["O", "2c", 0.5034, 0.2647, 0.9323], ["O", "2c", 0.5158, 0.262, 0.2889], ["O", "2c", 0.5359, 0.247, 0.9923], ["O", "2c", 0.5441, 0.2375, 0.2306], ["O", "2c", 0.5508, 0.2533, 0.0511], ["O", "2c", 0.5533, 0.2586, 0.1709], ["O", "2c", 0.5568, 0.244, 0.1112], ["O", "2c", 0.7079, 0.3332, 0.5842], ["O", "2c", 0.7115, 0.1661, 0.6468], ["O", "2c", 0.7136, 0.1671, 0.5208], ["O", "2c", 0.7211, 0.3339, 0.7097], ["O", "2c", 0.7383, 0.332, 0.4584], ["O", "2c", 0.7434, 0.1664, 0.7729], ["O", "2c", 0.7616, 0.167, 0.3941], ["O", "2c", 0.7718, 0.3321, 0.8356], ["O", "2c", 0.7912, 0.1664, 0.8978], ["O", "2c", 0.7923, 0.3322, 0.3305], ["O", "2c", 0.825, 0.3338, 0.9604], ["O", "2c", 0.8309, 0.1652, 0.2679], ["O", "2c", 0.8511, 0.167, 0.0217], ["O", "2c", 0.8588, 0.333, 0.206], ["O", "2c", 0.8642, 0.1667, 0.1446], ["O", "2c", 0.8661, 0.3326, 0.0832]]}}, "notes_on_the_results": {"notes": ["It was stopped before it finished."]}, "run_times": {"this_calculation": ["The learned potential PET-MAD, first guess at the structure, which DFT may not use (291 atoms): 5.5 min on 4 vCPUs (AMD EPYC).", "VASP, SCAN single point, 2 runs (291 atoms, 6 k-points, spin-polarised, light settings): 3.1 to 9.6 h each on 32 vCPUs.", "The learned potential PET-OMat, finite-difference Hessian to precondition DFT's relaxation, 2 runs (291 atoms): 8.5 to 15 min each on 4 vCPUs.", "VASP, SCAN relaxation, unfinished, 2 runs (291 atoms): 10 h (6 k-points) and 10 h (4 k-points) on 32 vCPUs.", "Together these used 1049 vCPU-hours."]}}